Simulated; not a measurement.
{"formula": "Sr2Bi2O2Se3", "space_group": "C2/m", "property": "point defect", "of": {"defect": "F on O's site"}, "method": {"name": "r²SCAN supercell at one k-point, searched from several starting structures in PBEsol, relaxed in VASP, given its energies by single points in our DFT code, corrected for its size, and set against HSE06's band edges", "program": "VASP 6.6.1 for the supercells' structures, with our DFT code for their energies, our DFT code for the band edges and the permittivity, and pydefect 0.10.1 for the correction", "known_error": "Twenty donors' levels were 0.15 eV from measured ones on average, but the seven deeper than 0.1 eV were 0.4 off and the worst 1.4; formation energies were 0.5 eV off for Schottky and Frenkel pairs, nearly all in halides, and a like calculation of neutral oxygen vacancies was 0.8 eV off. All those tests but the oxygen vacancies' had VASP's energies for the supercells, and not our DFT code's. The cells weren't relaxed again in our DFT code, which would usually change the energies only slightly. A capture's relaxation and emission peak are more sensitive to that."}, "notes": ["Charges from +1 to −1 were calculated, in a supercell of 54 atoms whose images lie 10.2 Å apart. There, at one mean-value k-point, away from Γ, VASP relaxed twelve defect structures with PBEsol, and then, with r²SCAN, the best at each charge that the defect held. A relaxation stops, often at its first step in the second functional, once it is predicted to gain under 4 meV more in the first or 8 meV in the second, and that gain is counted. One that runs out of steps may have up to 50 meV left. The size correction (after Kumagai and Oba) uses a static permittivity of 12 to 83 by axis.", "Only the nearest neighbours are listed, so longer bonds may be left out.", "The remaining notes are on the crystal's structure and ground state.", "Without spin–orbit coupling, the gap in r²SCAN of a compound of Pb, Bi or Po can be far wider than the real one, as it is in PbTe and Bi₂Te₃.", "With spin–orbit coupling a gap in r²SCAN is usually too narrow, so it needn't be nearer the real one than the gap without."], "values": {"host_band_gap_eV": 1.69, "stable_charges": [1, -1], "transition_levels": [{"charges": "+1/-1", "above_valence_band_eV": 1.39, "below_conduction_band_eV": 0.3}], "formation_energy_with_fermi_level_at_valence_band_top_eV": {"+1": -0.32, "0": 1.35, "-1": 2.46}, "formation_energy_with_fermi_level_in_mid_gap_eV": 0.53, "growth_for_these_energies": {"favours_the_defect": "most", "chemical_potentials_from_elements_at_0_K_eV": {"F": -4.35, "O": -2.5}, "in_equilibrium_with": ["elemental Bi", "solid SrSe from the Materials Project", "solid SrF₂ from the Materials Project", "solid Sr₄Bi₆Se₁₃ from the Materials Project"]}, "capture_of_a_carrier": {"charge_before": -1, "captures": "hole", "zero_phonon_line_eV": 1.12, "relaxation_energy_eV": 0.4, "mean_phonon_energy_meV": 18, "huang_rhys_factor": null, "classical_barrier_to_nonradiative_capture_eV": 0.32, "emission_peak_if_radiative_eV": 0.72, "emission_width_at_300_K_eV": 0.35}}, "structure": {"cell": {"a": 13.566, "b": 4.101, "c": 9.581, "beta": 123.17}, "sites": [["Sr", "4i", 0.1069, 0, 0.3977], ["Bi", "4i", 0.3086, 0, 0.8624], ["O", "4i", 0.3126, 0, 0.6479], ["Se", "2a", 0, 0, 0], ["Se", "4i", 0.3714, 0, 0.2858]], "relaxed_in": "r²SCAN", "starting_structure": "a measured one from the Crystallography Open Database"}, "ground_state": {"method": "r²SCAN", "program": "our DFT code", "energy_above_hull_meV_per_atom": 0, "magnetic_order": "none"}, "notes_on_the_results": {"notes": ["Aligned by the mean electrostatic potential, HSE06's valence-band top lies 0.18 eV below r²SCAN's, and its conduction-band bottom 0.03 eV above r²SCAN's, whose gap is 1.48 eV with the supercell's settings. These values leave out spin–orbit coupling, which narrows the ground state's gap by 0.45 eV. Unless it is said below, a deep level stays put while those edges move, so its depth changes by that edge's shift.", "The formation energies and levels are from single points in our DFT code with r²SCAN, at the same k-point, on the structures that VASP relaxed: the perfect cell's and the defect's at charges of +1, 0 and −1. The elements' energies are our DFT code's too, as the chemical potentials are. The structures, the spins, the orbitals that decide which states count and the relaxation that follows a capture are VASP's. So are r²SCAN's own gap and band edges above.", "The level (+1/−1) takes more than one electron at once (negative U), and there the charge 0 lies 0.27 eV higher.", "At a charge of +1, it has 3 Sr at 2.47 to 2.53 Å and 1 Bi at 2.58 Å, where O had 1 Bi at 2.08 Å and 3 Sr at 2.48 Å. At a charge of −1, it has 3 Sr at 2.38 to 2.42 Å, where O had 1 Bi at 2.08 Å and 3 Sr at 2.48 Å (of which 1 Bi is now 3.29 Å away), and lies 0.3 Å off the site, and one Bi atom has moved 1.0 Å away from the defect's site.", "At a charge of −1 the defect can capture a hole from the valence-band top, which frees 1.12 eV. The atoms then move, by 12.7 amu^½ Å in mass-weighted distance, and give 0.40 eV to phonons, so the emission peaks at 0.72 eV. Of that relaxation, 0.09 eV is the correction for the cell's size, mostly for the ions' polarisation beyond it. The motion and its forces are only those within the cell. By the forces that set off that motion, the phonons' mean energy is 18 meV, and so the Huang–Rhys factor is 22. That makes the band 0.20 eV wide at half its height in the cold, and 0.35 eV at 300 K. The two states' parabolas cross 0.32 eV up, which is the classical barrier to capture without light. Any error in HSE06's gap passes into these energies. This capture is at the level (0/−1), 1.12 eV above the valence-band top and 0.57 eV below the conduction-band bottom. That isn't among the levels above, since the state at a charge of 0 misses being stable by 0.27 eV where it comes nearest. In that state, with one unpaired electron, it has 3 Sr at 2.46 to 2.50 Å and 1 Bi at 2.66 Å, where O had 1 Bi at 2.08 Å and 3 Sr at 2.48 Å. Stiff modes rule the phonons' mean energy, and far softer ones the atoms' motion, so that Huang–Rhys factor can't be trusted. In our tests in GaN, this method's emission peaks were 0.15 to 0.9 eV too low.", "F₂ and O₂ are taken as no richer than at 1000 K and 1 bar, and all else is at 0 K. With the Fermi level less than 0.32 eV above the valence-band top its energy is below zero, so it would form until it had pushed the Fermi level back. The supercell's shape and volume were held, and the strain around this F reaches its images, so the formation energies may be too high or too low.", "The remaining notes are on the crystal's structure and ground state.", "The crystal's relaxation began in space group P2_1/c with 18 atoms in the primitive cell, and ended within 0.03 Å of the higher symmetry of space group C2/m."]}, "run_times": {"this_property": ["Our DFT code, r²SCAN single point, 5 runs: from 8 s (9 atoms, 48 k-points) to 2.8 min (54 atoms, 1 k-point, spin-polarised) on 4 vCPUs, summing to 4.8 min.", "Our DFT code, HSE06 single point with band energies (9 atoms, 81 k-points, bands at 5 k-points): 2.6 min on 16 vCPUs (AMD EPYC).", "Our DFT code, r²SCAN single point with band energies (9 atoms, 108 k-points, bands at 4 k-points): 24 s on 4 vCPUs (AMD EPYC).", "Our DFT code, r²SCAN DFPT Γ-point phonons, permittivity and Born charges with their ground state (9 atoms, 81 k-points, 375-point k-mesh for the density and further k-points of its own for the field's response): 1.9 min on 16 vCPUs (AMD EPYC).", "pydefect, finite-size charge corrections, 13 runs: 2 to 3 s each on 4 vCPUs (AMD EPYC), summing to 33 s.", "Its runs, timed or not, include those on the perfect crystal, and any on an element, but not those behind its hull of competing phases."]}}